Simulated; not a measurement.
{"formula": "LaPdAs", "space_group": "P6_3/mmc", "property": "electron–phonon coupling and superconductivity", "method": {"name": "An attempt at harmonic phonons and their coupling to the electrons by linear response in r²SCAN, without spin–orbit coupling, and then at the isotropic Eliashberg equations, with an assumed μ* of 0.13, the conventional value (arXiv:cond-mat/9604124), which we take at the phonons' root mean square energy", "program": "dft"}, "notes": ["The DFT code relaxed the crystal again in r²SCAN, where its volume is the same. Linear response gave its harmonic phonons and their coupling to the electrons, on a mesh that stands for a supercell 13 Å wide. The electrons' smearing of 0.4 eV, with which the phonons were calculated, can hide a weak charge-density wave. For the sums over the Fermi surface, the phonons and their coupling were interpolated onto a much denser mesh."], "caution": "Some of these results are doubtful; see the notes after them.", "structure": {"cell": {"a": 4.407, "c": 8.007}, "sites": [["La", "2a", 0, 0, 0], ["Pd", "2c", "1/3", "2/3", 0.25], ["As", "2d", "1/3", "2/3", 0.75]], "relaxed_in": "r²SCAN", "starting_structure": "a calculated one from the Materials Project"}, "values": {"electron_phonon_coupling_lambda": null, "superconducting_temperature_K": null}, "ground_state": {"method": "r²SCAN", "program": "dft", "energy_above_hull_meV_per_atom": 0, "magnetic_order": "none"}, "notes_on_the_results": {"notes": ["No value is given. It is a semimetal or a poor metal, with a plasma energy of 1.1 eV in r²SCAN, whose few carriers depend too much on the functional and the mesh.", "The run's numbers follow all the same. They may be far off.", "Coupling: λ = 0.12, with 0.11 states per eV per atom at r²SCAN's Fermi level. The phonons that couple have a logarithmic mean of 8.8 meV and a root mean square of 12.3 meV, so λ⟨ω²⟩ = 19 meV². That product goes inversely as the mass of the atoms that move, so it weighs light atoms most, and compares the strength of scattering only between crystals of like masses. The highest phonon is 28.4 meV.", "Phonons under 10.1 meV give half of λ. By wavevector, the 5% of the zone that couples most strongly gives half. The three lowest of the 18 branches give 28%. By the atoms that move, La gives 0.05, Pd gives 0.04 and As gives 0.04.", "Transition: the isotropic Eliashberg equations give none down to 0.1 K with an assumed repulsion of μ* = 0.13, or even 0.10.", "The coupling makes the electrons 1 + λ = 1.12 times as heavy, and with that their heat capacity over the temperature is γ = 0.91 mJ/(mol K²) per formula unit. The bands alone give a plasma energy of E = 1.1 eV and a Fermi speed of v = 0.29 × 10⁶ m/s, in the mean over directions. With no isotropic transition, no gap, penetration depth or coherence length is given.", "With an eighth of the points on the mesh for the Fermi surface, λ comes out 19% lower. That is usually mostly the coarser mesh's own error, and no error bar. The density of states on the mesh for the Fermi surface is 7% below the converged one, so λ is probably about as much too low. The figure that is given for the states at the Fermi level is the converged one, and not the mesh's. The phonons' own mesh wasn't refined. At q = (0.5, 0, 0) and q = (0.5, 0, 0.5) in the reciprocal axes of the cell that is given, where a distortion would double the primitive cell, the phonons are merely interpolated, so an instability there could be missed."], "on_the_method": {"known_error": "In our tests on 39 superconductors it gave 0.3 to 5.5 times the measured transition temperature, and typically 1.3 times, on 20 its λ was typically 1.5 times the value inferred from experiment, and a few metals that hardly superconduct, or don't, got transitions of up to 12 K. Those runs had passed the checks that this one failed."}}, "run_times": {"this_property": ["r²SCAN single point, 2 runs (6 atoms): 8 s (75 k-points) and 16 s (726 k-points) on 4 vCPUs (AMD EPYC).", "r²SCAN relaxation (6 atoms, 405 k-points, 2 steps): 14 s on 4 vCPUs (AMD EPYC).", "r²SCAN DFPT electron–phonon coupling with its ground state, Boltzmann resistivity and Eliashberg equations (6 atoms, 486 k-points, 18-point q-mesh, 3,888-point fine k- and q-mesh): 46 min on 60 vCPUs (Intel Xeon).", "Together these used 46 vCPU-hours."]}}